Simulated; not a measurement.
{"formula": "RuBi4I2", "space_group": "I4/m", "property": "relaxed structure and formation energy", "method": {"name": "r²SCAN+rVV10", "program": "dft", "known_error": "On crystals of molecules or chains in our tests, it missed measured formation enthalpies by 0.07 eV per atom and volumes by 3% on average. Its competing phases and elements may have used one too. Put on one zero, their energies agreed within 0.13 meV per atom in nine of ten, but about one magnetic run in fifty ended in another state."}, "notes": ["A learned potential took the relaxation's first steps, and DFT finished it. No distortion of lower symmetry was looked for, except any that an order of spins or orbitals brings, so the crystal may be unstable against one.", "The values with spin–orbit coupling rest on a further run, with no atom moved. All the others leave it out. In our tests on four compounds of Pb, formation energies lay 0.12 eV per atom below measured enthalpies on average without the coupling, and 0.03 below with it.", "The hull is built from a list of measured and predicted phases of these elements, in the same method. Most of those were relaxed by a learned potential and then loosely by DFT, which in a few left the potential's cell as it was.", "In our tests the cohesive energies of 22 transition metals missed by 0.4 eV per atom on average, and a compound carries its elements' errors in proportion.", "Without spin–orbit coupling, which lowers free atoms of Tl, Pb, Bi and Po, the cohesive energy is too high.", "A label such as Bi1 counts that element's sites, in the structure's order.", "The formation energy is relative to hcp Ru, rhombohedral Bi and solid I₂."], "caution": "Some of these results are doubtful; see the notes after them.", "structure": {"cell": {"a": 11.89, "c": 6.785}, "sites": [["Ru", "4e", 0, 0, 0.2098], ["Bi", "8h", 0.0923, 0.177, 0], ["Bi", "8h", 0.3334, 0.4349, 0], ["I", "8h", 0.1066, 0.6446, 0]], "relaxed_in": "r²SCAN+rVV10", "before_relaxation": {"source": "a calculated one from the Materials Project", "space_group": "I4/m", "cell": {"a": 12.231, "c": 6.859}, "sites": [["Ru", "4e", 0, 0, 0.2093], ["Bi", "8h", 0.0855, 0.1743, 0], ["Bi", "8h", 0.3372, 0.438, 0], ["I", "8h", 0.1158, 0.6566, 0]]}}, "values": {"formation_energy_eV_per_atom": -0.218, "energy_above_hull_meV_per_atom": 0, "cohesive_energy_eV_per_atom": 3.05, "band_gap_eV": 0.65, "gap_is_direct": false, "least_direct_gap_eV": 0.67, "density_g_per_cm3": 8.25, "volume_Å3_per_atom": 34.26, "magnetic_order": "none", "formation_energy_with_spin_orbit_eV_per_atom": -0.172, "band_gap_with_spin_orbit_eV": 0.6, "least_direct_gap_with_spin_orbit_eV": 0.68, "dimensions_of_bonding": 1, "is_polar": false, "nearest_neighbours_Å": {"Ru–Bi": 2.77, "Bi–I": 3.18}, "neighbours": {"Ru": "8 Bi (4 at 2.77 and 4 at 2.90 Å) and 1 Ru at 2.85 Å", "Bi1": "2 Ru at 2.77 Å (62° apart), 2 I at 3.18 and 3.24 Å and 2 Bi at 3.36 Å", "Bi2": "2 Ru at 2.90 Å, 2 Bi at 3.01 Å and 1 I at 3.67 Å [1 more I at 3.91 Å]", "I": "3 Bi (1 at 3.18, 1 at 3.24 and 1 at 3.67 Å, the nearest two 63° apart)"}, "lowest_mixture_of_other_formulas": [{"formula": "Bi", "share_of_atoms": 0.476}, {"formula": "BiI3", "space_group": "R-3", "share_of_atoms": 0.381, "formation_energy_eV_per_atom": -0.513, "structure_is_from": "the Materials Project"}, {"formula": "Ru", "share_of_atoms": 0.143}], "energy_above_that_mixture_meV_per_atom": -23}, "notes_on_the_results": {"notes": ["With a gap as narrow as this crystal's, r²SCAN+rVV10 can put the wrong valley lowest, as it does in Ge.", "The strongest bonds, judged by their lengths, form chains, and the shortest contact between those is Bi–I at 3.67 Å.", "Another structure of this formula, one built by analogy with a form of RuBi₄Br₂, in space group C2/m, is level with the crystal, and has nearly the same volume.", "No moments survive from a start with parallel spins.", "The band gap is indirect, from the zone-boundary point k = (1, 0, 0) to a point near k = (0.17, 0.17, 0). The least direct gap lies at a point near k = (0.25, 0.25, 0). Here k is in the reciprocal axes of the conventional cell.", "Spin–orbit coupling changes the gap little, and narrows the direct gaps little on average, so the bands are taken not to be inverted by it.", "Spin–orbit coupling narrows the gap in r²SCAN+rVV10 little, if at all. In our tests on such compounds of Pb, Bi or Po, that gap was typically 20 to 30% narrower than HSE06's, which may itself be too wide."]}, "run_times": {"relaxation_and_ground_state": ["r²SCAN+rVV10 single point, 2 runs (14 atoms): 13 s (32 k-points) and 25 s (24 k-points, spin-polarised) on 4 vCPUs (AMD EPYC).", "r²SCAN+rVV10 single point (14 atoms, 192 k-points): 17 s on 16 vCPUs (AMD EPYC).", "r²SCAN+rVV10 relaxation, 2 runs (14 atoms): 13 s (96 k-points, 2 steps) and 22 s (45 k-points, 9 steps) on 16 vCPUs (AMD EPYC).", "r²SCAN+rVV10 single point with band energies, 2 runs (14 atoms, 45 k-points): 11 s (bands at 19 k-points) and 12 s (bands at 42 k-points) on 16 vCPUs (AMD EPYC).", "r²SCAN+rVV10+SOC single point with band energies, 2 runs (14 atoms, 32 k-points): 19 s (with a search for the band edges over many further k-points) and 27 s (bands at 10 k-points) on 16 vCPUs (AMD EPYC).", "Together these used 35 vCPU-minutes."]}}